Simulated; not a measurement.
{"material": "amorphous SiO₂/largely crystalline HfO₂ with an oxide layer of 50% Ce and 50% Ga", "family": "dipole layers between amorphous silica and largely crystalline hafnia", "design": {"dopant": "Ce", "codopant": "Ga", "share": 50}, "added_cations_1e14_per_cm2": {"Ce": 3.63, "Ga": 3.63}, "method": "Learned potentials made this structure. NEP89 quenched the two films, and PET-MAD relaxed them, and then, with every mass set to 25 u, melted the middle of the stack at 5000 K, held it at 3200 K for 4.5 ps, cooled it to 1400 K in 9 ps and then to 100 K, and relaxed it. r²SCAN at 500 eV (PAW, Γ point, dipole correction) then relaxed it for up to 12 steps, towards 0.12 eV/Å. Atoms tagged 0 stayed where the potentials put them, and those tagged 2 moved as one body. The undoped stacks' and crystalline oxides' values were calculated beforehand in the DFT code, with the same PAW files. A threshold shift is the vacuum step of a blank, which is the same stack with a layer of HfO₂, less this stack's.", "check_against_measurements": "This method missed its check: for six elements, differences between mean shifts were 0.32 V off, where 0.25 was allowed and predicting no change gives 0.44. That supports a large change's direction, and not its size. The other quantities are unchecked. No measured shift was compared for Ce. No measured shift was compared for Ga.", "limits": "There is no silicon channel, gate metal or fixed charge, and the layer was put at the interface by hand. The potentials have no explicit long-range electrostatics. PET-MAD's energies favour large dipoles more than r²SCAN's do, so it probably exaggerates differences between layers. The slab's free faces can set its gap. The melt's height is fixed by an assumed volume for each oxide, which the added thickness mostly repeats.", "note": "This is one small glass. Its step scatters from glass to glass by 0.6 to 1.2 V, depending on the layer, so only the mean of many is a prediction. A state's shares are as the DFT code divides it among the atoms, and another division would give other shares.", "zero_of_the_shifts": "The blank only adds HfO₂ to HfO₂, which should shift nothing, yet its vacuum step lies 0.26 ± 0.05 V from that of the stack with no layer, for an unknown cause. So the zero of these shifts is unsure by about that much, and those from the blank were mostly more negative than the measured ones. This layer's mean shift is negative from the blank and positive from the stack with no layer, so the calculation doesn't show which way it moves a threshold.", "threshold_shift_of_all_cells_V": {"mean": -0.253, "standard_error": 0.059, "cells": 126, "mean_from_the_stack_with_no_layer": 0.024}, "r2SCAN": {"vacuum_step_hafnia_less_silica_eV": -1.448, "slab_gap_eV": 1.585, "highest_filled_state_shares": {"O": 0.93, "Si": 0.02, "Hf": 0.01, "Ce": 0.03, "Ga": 0.01}, "lowest_empty_state_shares": {"O": 0.05, "Si": 0.0, "Hf": 0.0, "Ce": 0.94, "Ga": 0.0}, "threshold_shift_V": 0.441, "largest_force_left_eV_per_angstrom": 0.1, "dopants": {"Ce": {"effective_coordination_number": 4.75, "oxygen_bond_angstrom": 2.224, "share_of_its_oxygens_on_Si": 0.4, "share_of_its_oxygens_on_Hf": 0.65}, "Ga": {"effective_coordination_number": 4.29, "oxygen_bond_angstrom": 1.882, "share_of_its_oxygens_on_Si": 0.47, "share_of_its_oxygens_on_Hf": 0.47}}, "Si_O_Si_bridges": 38, "oxygens_on_one_Si": 20, "O_O_bonds": 0}, "structure_from_the_learned_potentials": {"cell_angstrom": [10.5, 10.5, 29.0], "elements": "O Si O Si O O O O O O Si O Si O O O O Si O Si O O O Si O O Si O O O O Si Si Si O O Si O Si O O O O O O O Si Si Si O Si O Si Si O Si O O O O Si O Si Si O O O O O O Si O O Hf O O Hf Hf Hf Hf O Hf O O Hf O Hf Hf Hf Hf O Hf O O O Hf O O Hf Hf O O O O O O O O O O O Hf Hf O O O O O Hf O Hf Hf O Hf Hf O O O Hf O O O O O O O Hf O O O O O O O Ce O O O O O O Ce O O O Ce Ga Ga Ga O O O O Ce O Ga", "tags": "0111001110100100101001000110011000001110001100011101000001111011111110112112122221121222211112211221122221221212112122212112111222211211111212111111111111111111111111", "positions_angstrom": [[3.092, 1.121, 7.502], [8.902, 8.228, 17.033], [5.427, 5.705, 9.545], [4.585, 8.823, 14.427], [2.183, 6.984, 5.711], [3.866, 6.94, 7.752], [1.586, 2.192, 9.485], [1.721, 8.245, 10.932], [8.527, 0.396, 14.289], [9.058, 6.115, 8.42], [1.054, 9.699, 10.659], [5.565, 9.463, 7.344], [1.804, 0.98, 8.468], [0.634, 4.44, 8.854], [3.583, 2.873, 5.688], [0.832, 9.074, 6.35], [7.968, 1.044, 9.84], [8.568, 6.41, 6.91], [1.947, 10.178, 9.386], [7.041, 9.083, 7.905], [3.903, 4.361, 7.985], [0.36, 10.317, 18.243], [1.005, 6.893, 8.023], [4.42, 4.039, 6.471], [9.868, 6.897, 6.02], [1.147, 3.739, 11.471], [9.723, 1.47, 14.453], [9.535, 0.22, 5.341], [8.294, 2.97, 7.971], [8.008, 9.821, 11.829], [2.361, 8.63, 16.552], [8.001, 0.454, 5.874], [0.483, 0.132, 6.076], [3.167, 1.306, 5.897], [6.786, 10.088, 5.136], [8.024, 4.979, 6.287], [1.783, 6.667, 11.057], [6.852, 3.461, 10.139], [0.585, 3.306, 10.026], [7.524, 7.674, 7.152], [7.779, 2.079, 5.696], [0.487, 0.898, 7.523], [7.402, 9.016, 9.466], [4.412, 3.094, 14.018], [7.997, 10.326, 7.403], [5.934, 3.531, 6.678], [3.774, 6.914, 6.107], [8.113, 2.618, 9.556], [6.353, 4.94, 10.67], [9.986, 9.69, 10.139], [7.532, 3.424, 6.619], [1.276, 0.053, 11.992], [3.947, 5.738, 8.858], [5.308, 9.598, 5.747], [4.627, 8.132, 5.395], [0.841, 7.464, 6.499], [4.285, 0.281, 5.329], [5.385, 4.861, 11.969], [10.07, 5.04, 13.15], [0.164, 6.301, 10.551], [8.385, 10.045, 10.314], [4.343, 5.45, 5.643], [0.067, 5.933, 8.919], [0.554, 3.702, 13.005], [9.517, 3.018, 10.263], [2.076, 6.15, 12.52], [7.698, 5.771, 10.96], [2.802, 5.956, 9.992], [5.947, 9.04, 13.641], [1.712, 0.873, 5.265], [8.741, 3.815, 16.473], [0.95, 8.393, 14.066], [3.754, 3.158, 21.857], [6.478, 8.251, 18.584], [8.228, 3.098, 17.895], [8.955, 8.405, 23.812], [1.456, 8.581, 18.439], [10.252, 3.154, 23.44], [2.34, 8.406, 22.339], [5.004, 3.154, 23.441], [6.475, 10.154, 22.049], [1.439, 1.52, 18.565], [5.304, 6.673, 17.749], [9.004, 6.653, 21.854], [9.333, 10.166, 19.695], [8.954, 1.407, 23.811], [10.251, 6.653, 23.439], [10.253, 10.153, 23.441], [7.588, 1.404, 22.336], [3.591, 6.995, 16.34], [10.007, 4.849, 16.513], [4.038, 3.406, 19.679], [0.586, 0.681, 14.769], [9.004, 10.153, 21.854], [3.706, 8.407, 23.815], [1.189, 4.955, 17.759], [9.167, 2.504, 15.614], [3.705, 4.911, 23.816], [2.339, 4.907, 22.34], [3.889, 6.525, 19.811], [5.06, 8.245, 19.981], [0.896, 4.904, 23.862], [3.705, 1.407, 23.814], [8.955, 4.906, 23.812], [1.226, 6.656, 22.051], [9.022, 7.488, 13.046], [9.005, 3.154, 21.853], [6.148, 8.403, 23.86], [5.1, 1.609, 19.686], [6.477, 3.154, 22.051], [5.323, 3.423, 17.751], [5.003, 10.153, 23.441], [7.928, 9.134, 13.637], [7.743, 8.395, 20.194], [6.147, 1.404, 23.862], [10.388, 1.366, 20.083], [1.226, 3.154, 22.052], [1.226, 10.156, 22.052], [7.59, 4.904, 22.336], [7.873, 1.359, 19.966], [2.338, 1.405, 22.34], [9.104, 6.655, 19.784], [2.547, 8.41, 20.21], [7.588, 8.405, 22.337], [4.203, 10.235, 19.851], [2.638, 1.484, 20.182], [10.306, 8.392, 19.808], [3.754, 10.155, 21.856], [5.002, 6.653, 23.44], [6.475, 6.654, 22.049], [3.755, 6.657, 21.856], [8.203, 4.857, 20.187], [5.73, 10.051, 18.434], [0.897, 8.404, 23.864], [2.607, 6.624, 18.203], [5.155, 5.008, 19.878], [9.154, 3.01, 19.728], [10.45, 7.806, 17.112], [0.199, 5.784, 19.198], [0.897, 1.403, 23.864], [8.105, 7.049, 17.94], [6.147, 4.903, 23.862], [4.439, 5.13, 15.768], [1.859, 5.877, 15.927], [3.812, 5.002, 13.36], [10.046, 2.442, 13.175], [2.954, 10.169, 18.355], [0.274, 3.2, 18.469], [4.884, 1.075, 16.419], [1.814, 3.768, 14.012], [8.495, 8.169, 15.493], [6.44, 1.525, 17.885], [2.62, 4.89, 20.267], [2.714, 3.49, 18.026], [7.421, 4.65, 16.028], [0.127, 6.791, 14.784], [9.135, 6.083, 11.928], [3.43, 10.236, 16.442], [5.9, 5.007, 16.946], [4.844, 8.804, 16.075], [3.406, 10.011, 14.336], [2.26, 1.309, 16.627], [3.955, 7.322, 14.261], [3.56, 2.828, 15.86], [8.282, 9.543, 17.847], [1.589, 10.091, 13.725]]}, "structure_after_r2SCAN": {"cell_angstrom": [10.5, 10.5, 29.0], "elements": "O Si O Si O O O O O O Si O Si O O O O Si O Si O O O Si O O Si O O O O Si Si Si O O Si O Si O O O O O O O Si Si Si O Si O Si Si O Si O O O O Si O Si Si O O O O O O Si O O Hf O O Hf Hf Hf Hf O Hf O O Hf O Hf Hf Hf Hf O Hf O O O Hf O O Hf Hf O O O O O O O O O O O Hf Hf O O O O O Hf O Hf Hf O Hf Hf O O O Hf O O O O O O O Hf O O O O O O O Ce O O O O O O Ce O O O Ce Ga Ga Ga O O O O Ce O Ga", "tags": "0111001110100100101001000110011000001110001100011101000001111011111110112112122221121222211112211221122221221212112122212112111222211211111212111111111111111111111111", "positions_angstrom": [[3.092, 1.121, 7.502], [8.857, 8.23, 17.063], [5.427, 5.714, 9.543], [4.56, 8.861, 14.5], [2.183, 6.984, 5.711], [3.866, 6.94, 7.752], [1.587, 2.196, 9.485], [1.709, 8.25, 10.924], [8.557, 0.404, 14.298], [9.058, 6.115, 8.42], [1.038, 9.705, 10.663], [5.565, 9.463, 7.344], [1.804, 0.98, 8.468], [0.643, 4.448, 8.859], [3.583, 2.873, 5.688], [0.832, 9.074, 6.35], [7.954, 1.056, 9.862], [8.568, 6.41, 6.91], [1.932, 10.182, 9.392], [7.041, 9.083, 7.905], [3.903, 4.361, 7.985], [0.308, 10.333, 18.311], [1.005, 6.893, 8.023], [4.42, 4.039, 6.471], [9.868, 6.897, 6.02], [1.147, 3.745, 11.48], [9.722, 1.508, 14.47], [9.535, 0.22, 5.341], [8.294, 2.97, 7.971], [7.976, 9.808, 11.84], [2.297, 8.653, 16.594], [8.001, 0.454, 5.874], [0.483, 0.132, 6.076], [3.167, 1.306, 5.897], [6.786, 10.088, 5.136], [8.024, 4.979, 6.287], [1.782, 6.677, 11.051], [6.868, 3.489, 10.14], [0.589, 3.311, 10.027], [7.524, 7.674, 7.152], [7.779, 2.079, 5.696], [0.487, 0.898, 7.523], [7.395, 9.025, 9.467], [4.388, 3.144, 14.08], [7.997, 10.326, 7.403], [5.934, 3.531, 6.678], [3.774, 6.914, 6.107], [8.115, 2.627, 9.557], [6.35, 4.958, 10.672], [9.967, 9.696, 10.158], [7.532, 3.424, 6.619], [1.262, 0.052, 12.001], [3.947, 5.738, 8.858], [5.308, 9.598, 5.747], [4.627, 8.132, 5.395], [0.841, 7.464, 6.499], [4.285, 0.281, 5.329], [5.37, 4.862, 11.963], [10.07, 5.075, 13.147], [0.164, 6.306, 10.55], [8.365, 10.052, 10.326], [4.343, 5.45, 5.643], [0.066, 5.937, 8.918], [0.549, 3.736, 13.01], [9.522, 3.025, 10.26], [2.077, 6.172, 12.521], [7.676, 5.81, 10.997], [2.806, 5.954, 10.0], [5.937, 9.089, 13.74], [1.712, 0.873, 5.265], [8.692, 3.826, 16.495], [0.921, 8.422, 14.097], [3.695, 3.187, 21.904], [6.419, 8.281, 18.606], [8.183, 3.124, 17.922], [8.896, 8.433, 23.858], [1.395, 8.596, 18.484], [10.192, 3.182, 23.486], [2.281, 8.435, 22.386], [4.944, 3.183, 23.488], [6.416, 10.183, 22.096], [1.371, 1.547, 18.618], [5.257, 6.68, 17.771], [8.945, 6.682, 21.901], [9.272, 10.185, 19.736], [8.895, 1.435, 23.858], [10.192, 6.682, 23.486], [10.194, 10.182, 23.487], [7.529, 1.432, 22.383], [3.535, 7.016, 16.389], [9.946, 4.868, 16.561], [3.957, 3.43, 19.731], [0.605, 0.748, 14.771], [8.944, 10.181, 21.901], [3.646, 8.435, 23.862], [1.128, 4.982, 17.82], [9.15, 2.527, 15.637], [3.646, 4.939, 23.862], [2.28, 4.936, 22.387], [3.826, 6.548, 19.863], [5.006, 8.257, 19.999], [0.837, 4.933, 23.909], [3.646, 1.436, 23.861], [8.896, 4.934, 23.859], [1.167, 6.684, 22.098], [9.012, 7.502, 13.081], [8.946, 3.183, 21.9], [6.089, 8.432, 23.906], [5.038, 1.646, 19.727], [6.418, 3.182, 22.098], [5.257, 3.459, 17.78], [4.944, 10.182, 23.488], [7.916, 9.159, 13.661], [7.676, 8.418, 20.232], [6.088, 1.432, 23.909], [10.318, 1.396, 20.127], [1.167, 3.183, 22.099], [1.167, 10.185, 22.098], [7.53, 4.932, 22.383], [7.81, 1.398, 19.987], [2.279, 1.434, 22.387], [9.034, 6.68, 19.83], [2.494, 8.441, 20.256], [7.529, 8.433, 22.383], [4.151, 10.248, 19.897], [2.579, 1.511, 20.226], [10.242, 8.41, 19.853], [3.695, 10.184, 21.903], [4.943, 6.682, 23.487], [6.416, 6.682, 22.096], [3.696, 6.686, 21.902], [8.131, 4.882, 20.238], [5.697, 10.092, 18.508], [0.838, 8.433, 23.91], [2.551, 6.656, 18.253], [5.077, 5.022, 19.937], [9.096, 3.046, 19.768], [10.404, 7.801, 17.153], [0.122, 5.806, 19.245], [0.838, 1.432, 23.91], [8.046, 7.061, 17.97], [6.088, 4.932, 23.908], [4.367, 5.155, 15.793], [1.801, 5.906, 15.982], [3.815, 5.045, 13.378], [10.03, 2.488, 13.194], [2.911, 10.18, 18.404], [0.216, 3.23, 18.521], [4.804, 1.113, 16.474], [1.796, 3.817, 14.037], [8.465, 8.18, 15.515], [6.364, 1.577, 17.951], [2.54, 4.917, 20.301], [2.649, 3.515, 18.065], [7.354, 4.627, 16.023], [0.1, 6.803, 14.81], [9.131, 6.122, 11.933], [3.355, 10.264, 16.493], [5.846, 5.029, 16.958], [4.789, 8.833, 16.152], [3.375, 10.04, 14.392], [2.181, 1.326, 16.691], [3.94, 7.357, 14.311], [3.486, 2.839, 15.886], [8.246, 9.548, 17.874], [1.561, 10.108, 13.738]]}, "run_times": ["melt and quench of 2 cells with the learned potential PET-MAD, 64 runs (166 atoms): 2,570 to 5,156 s each on 4 vCPUs (AMD EPYC, Intel Xeon).", "r²SCAN relaxation, 128 runs (166 atoms): 388 to 4,850 s each on 16 vCPUs (AMD EPYC, Intel Xeon).", "HSE06 single point, 4 runs (166 atoms): 879 to 1,239 s each on 16 vCPUs (AMD EPYC, Intel Xeon)."]}